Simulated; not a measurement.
{"formula": "Ho3GaO6", "space_group": "Cmc2_1", "property": "elastic stiffness", "method": {"name": "r²SCAN, from the stresses under strains of about 1% with the atoms relaxed, at 0 K", "program": "our DFT code", "known_error": "In our tests of r²SCAN on semiconductors and insulators without moments, the bulk modulus was typically 6% from the measured one (167 crystals), and the shear modulus 4%, mostly too high (57)."}, "notes": ["The constants are the independent ones, in Voigt's notation, with x along a and y in the plane of a and b.", "The first three moduli are a polycrystal's, as Hill's means of Reuss's and Voigt's bounds, and they give the sound speeds and the Debye temperature. The hydrostatic bulk modulus is a single crystal's, in the limit of zero pressure. The minimum conductivity is Cahill's estimate of what vibrations alone would carry in the same solid fully disordered, at high temperature, and isn't the crystal's.", "An elastically stable crystal can still have unstable vibrations.", "With 4f held in the core, any softening from those electrons' order or their response to a strain is left out. In our tests on 19 such crystals of trivalent lanthanides, eight of them elements, the bulk modulus was typically 4% from the measured one.", "The remaining notes are on the crystal's structure and ground state.", "Ho is calculated as trivalent, with its 4f electrons held in the core, so their moment and levels are left out. Its PAW file is pslibrary's, regenerated with an added f projector that was set by agreement with VASP.", "The gap in r²SCAN is usually too narrow, but the 4f levels that are left out, above all Pr's and Tb's, can really lie inside a wide gap, and make the real one narrower still."], "values": {"bulk_modulus_GPa": 160, "shear_modulus_GPa": 72.0, "young_modulus_GPa": 188, "poisson_ratio": 0.3, "elastically_stable": true, "elastic_constants_GPa": {"C11": 283, "C12": 86.6, "C13": 98.6, "C22": 267, "C23": 96.6, "C33": 330, "C44": 63.9, "C55": 56.1, "C66": 54.4}, "density_g_per_cm3": 8.46, "hydrostatic_bulk_modulus_GPa": 159, "bulk_modulus_bounds_GPa": [159, 160], "shear_modulus_bounds_GPa": [69.3, 74.8], "universal_anisotropy_index": 0.4, "bulk_over_shear_modulus": 2.22, "young_moduli_along_x_y_z_GPa": [239, 226, 277], "linear_compressibilities_along_x_y_z_per_TPa": [2.21, 2.42, 1.66], "longitudinal_sound_speed_km_per_s": 5.5, "transverse_sound_speed_km_per_s": 2.92, "mean_sound_speed_km_per_s": 3.26, "debye_temperature_K": 413, "minimum_lattice_thermal_conductivity_W_per_m_K": 1.1}, "structure": {"cell": {"a": 8.776, "b": 10.999, "c": 5.372}, "sites": [["Ho", "4a", 0, 0.102, 0], ["Ho", "8b", 0.1929, 0.3949, 0.0484], ["Ga", "4a", 0, 0.3067, 0.5787], ["O", "4a", 0, 0.284, 0.2409], ["O", "4a", 0, 0.4614, 0.7228], ["O", "8b", 0.1585, 0.236, 0.7585], ["O", "8b", 0.1604, 0.0169, 0.2749]], "relaxed_in": "r²SCAN", "starting_structure": "a measured one from the Crystallography Open Database"}, "ground_state": {"method": "r²SCAN", "program": "our DFT code", "energy_above_hull_meV_per_atom": 0, "magnetic_order_without_4f_moments": "none"}, "run_times": {"this_property": ["Our DFT code, r²SCAN relaxation in a fixed cell for the elastic constants, 4 runs (20 atoms, 80 k-points, 5 steps): 59 s to 2.3 min each on 4 vCPUs, summing to 6.5 min.", "Our DFT code, r²SCAN relaxation in a fixed cell for the elastic constants, 3 runs (20 atoms, 80 k-points): from 11 s (2 steps) to 32 s (5 steps) on 16 vCPUs (AMD EPYC), summing to 73 s.", "Together these used 46 vCPU-minutes."]}}